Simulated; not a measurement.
{"film": "amorphous Nb₂O₅", "gas": "Ne", "method": "Plane-wave PAW DFT in VASP 6.6.1, at Γ, in fixed periodic cells with one neutral molecule or atom of the gas. The learned potential PET-MAD-S 1.6, with D3, proposed the sites and paths, and chose the optimiser's steps. Any structure here was then relaxed on r²SCAN+rVV10's own forces, with a cutoff of 400 eV and VASP's standard PAW datasets for most non-metals. Those settings also gave the vibrations, and leave multiple bonds such as N₂'s about 1% too long. Energies are single points at those structures, with more accurate datasets and a cutoff of 600 eV, in r²SCAN+rVV10, rev-vdW-DF2, PBE0-D3(BJ) and r²SCAN. The last lacks long-range dispersion, and any of them may prefer another site or path than the first's. Spin is assumed to be absent. Energies have no zero-point or thermal term, unless they say so.", "cells": "The film is modelled by 6 periodic cells, with no surface, which were chosen from 8 for a low energy and a wide gap. First the learned potential PET-MAD-S 1.6 quenched them from the melt at a median of about 60 K/ps, with springs to keep hot anions from pairing. r²SCAN, in an earlier build of our DFT code, then aged each by keeping whichever of over 100 local disturbances lowered it, and r²SCAN+rVV10 relaxed it to zero stress. This case tried 5 of them, with their atoms relaxed again in VASP.", "check_against_measurements": "This case has no verdict of its own. r²SCAN+rVV10's medians, with zero-point energy, were compared with measurements by marks that were set beforehand. Plain, melt-quenched amorphous SiO₂ passes, against silica glass. For He, Ne, H₂, O₂, Ar and N₂ the barriers to diffusion are off by 0.11 eV (14%) on average, and the permeabilities, at 200 to 1,000 °C, by a factor of 5. With Kr too, the permeabilities' activation energies are off by 0.16 eV (19%). Ar's barriers are too high, and O₂'s and N₂'s too low. SiO₂ of ordinary density that was built by bond switching is too open: its permeabilities are about 30 times too high, and their activation energies just miss their mark of 25%. A looser set of four barriers to diffusion, whose real films may differ from these cells, is off by 44%, and misses its mark of 35%. He's in amorphous ZrSiO₄ is within 1%, and water's is too low by under 10% in SiO₂ and by about a quarter in porous SiCOH, but H₂'s in hydrogenated carbon is six times too high. Against membranes that probably have pores or defects, with no mark, the activation energies of He and H₂ in SiC:H are six to eight times too high, and in the most methylated SiCOH, He's is about 20% too high and CO₂'s a third of the measured one. So a deposited film may pass a gas far more easily than these cells do.", "known_errors": "These are of the barrier to permeation in r²SCAN+rVV10, with percentages of the values' mean size. A case's cells scatter by 0.42 eV (37%) on average, as a standard deviation, so a median of five is itself rough. In cells of 22 films, nearly all of light elements, eight k-points or single points in a second code (our DFT code) each moved it by under 0.01 eV (under 1%) on average. Relaxing at the final settings moved it by 0.02 eV (1%), mostly through one cell that fell by a fifth. In the learned potential, eight copies of the cell with one molecule lowered it by 0.04 eV (3%) on average, and by up to 0.12 eV, in the 20 that converged. A harder search from another seed gave the same value, to 0.03 eV, in 24 of 28 cells, a lower one in two, a higher one in one, and no path in one. ", "film_alone": {"atoms_in_a_cell": {"Nb": 30, "O": 75}, "density_g_per_cm3": 4.39, "median_gap_at_Γ_eV": {"r²SCAN+rVV10": 3.18, "rev-vdW-DF2": 2.82, "PBE0-D3(BJ)": 4.95, "r²SCAN": 3.19}}, "definitions": "A cell's path is the lowest that was found on which the gas can go on without end, in any one direction, through the periodic film. A window is a narrow place between two voids, and a top is a maximum of the energy along a path. The barrier to permeation is the highest top's energy minus the free gas's, and is negative where the whole path lies below that. The barrier to diffusion is that top's energy minus the cell's lowest site's, for a gas that has come to equilibrium among the sites. The gas has to stay whole, with no new covalent bond, though it may bind to a metal's ion, and H₂O, NH₃, HF and H₂ to any cation. Nothing here includes pinholes, cracks, grain boundaries, pores wider than a cell or transport after a reaction, any of which can carry far more in a real film. The potential searched the windows, dropping any hop in which the gas reacts, and it alone shows that a path joins up. DFT converged those of its tops that could be the highest, and their rivals, and then relaxed to both sides of the highest. A ring is a loop of the film's bonds at that top. The gas is followed in straight lines from the top to the minima on both sides, and may cross the smallest ring well before or after the top, which counts only if that ring is still whole. A larger ring is also named if one was found around the gas at the top. A top's lowest vibration is taken for the one along the path, and is left out. The gas's vibrations are harmonic, with the film held. One whose force constant is negative or under 0.05 eV/Å² is listed as soft, and is raised to that wherever it's used. The film's strain energy is that of its atoms as they stand, with the gas taken away, minus the relaxed film's. Two of the film's atoms count as bonded up to 0.33 Å beyond their covalent radii's sum, but not a metal to a metal, Si or Ge, nor two cations that only share an edge. A bond is listed as broken or made only if their distance also changes by more than 0.5 Å.", "cells_with_a_value": 5, "median_barrier_to_permeation_eV": {"r²SCAN+rVV10": 0.8, "rev-vdW-DF2": 0.95, "PBE0-D3(BJ)": 1.06, "r²SCAN": 0.95}, "methods_with_dispersion_agree_on_that": {"on_the_sign": true, "spread_eV": 0.26, "as_a_percent_of_r²SCAN+rVV10's": 32}, "median_barrier_to_diffusion_eV": {"r²SCAN+rVV10": 0.96, "rev-vdW-DF2": 1.05, "PBE0-D3(BJ)": 1.13, "r²SCAN": 1.01}, "r²SCAN+rVV10's_medians_with_the_gas's_zero-point_energy_eV": {"permeation": 0.83, "diffusion": 0.98}, "rough_permeability": {"about": "By transition-state theory at each cell's highest top alone: (kT/h) × (q_top/q_gas) × exp(−E/kT) × L²/(3V) ÷ RT. E is the barrier to permeation with no zero-point energy, L the path's repeat and V the cell's volume. q_top is the partition function of the gas's vibrations there, less the lowest, and q_gas the free ideal gas's in a unit volume, both from the bottoms of their wells. Every method takes r²SCAN+rVV10's vibrations. For a dilute gas, the flux through a film is this times the difference in pressure, divided by the thickness. It leaves out other paths and tops, tunnelling, the film's own motion and any change in the film on heating. It's therefore uncertain by a power of ten at best, and by many where the barrier is high, the film is cold or the cells differ.", "median_log10_of_mol_per_m_s_Pa": {"25 °C": {"r²SCAN+rVV10": -27.6, "rev-vdW-DF2": -30.1, "PBE0-D3(BJ)": -31.9, "r²SCAN": -30.1}, "200 °C": {"r²SCAN+rVV10": -22.4, "rev-vdW-DF2": -24.0, "PBE0-D3(BJ)": -25.1, "r²SCAN": -24.0}, "400 °C": {"r²SCAN+rVV10": -19.8, "rev-vdW-DF2": -20.9, "PBE0-D3(BJ)": -21.7, "r²SCAN": -20.9}}, "r²SCAN+rVV10's_in_each_cell": {"25 °C": [-35.0, -31.8, -25.1, -27.6, -17.0], "200 °C": [-27.3, -25.3, -21.0, -22.4, -15.8], "400 °C": [-23.3, -21.9, -18.9, -19.8, -15.2]}}, "by_cell": {"cell 1": {"search": "The potential tried 71 windows and relaxed 13 hops among 26 sites, in 9,095 force calls. The path repeats after 11.4 Å. DFT was run at 3 of its 8 tops, and at 0 of rival paths.", "highest_top": {"energy_above_the_free_gas_eV": {"r²SCAN+rVV10": 1.21, "rev-vdW-DF2": 1.42, "PBE0-D3(BJ)": 1.31, "r²SCAN": 1.35}, "r²SCAN+rVV10": {"it_is": "a converged saddle", "zero-point_energy_above_the_free_gas's_eV": 0.04, "gas's_wavenumbers_per_cm": [260, 360], "nearest_contacts_Å": "Ne···O 2.26, Ne···O 2.27, Ne···O 2.33, Ne···O 2.36, Ne···Nb 2.71, Ne···Nb 2.73", "gas's_Bader_charge": -0.04, "from_its_centre_to_the_untouched_film's_nearest_atom_Å": 1.89, "film's_largest_move_Å": "O 0.46", "film's_strain_energy_eV": 0.5, "film's_bonds_changed": "none", "film's_atoms_within_4_Å_of_that_centre": "O 0.23 2.25 -0.05; O -0.28 -2.26 -0.02; O -1.00 -0.04 2.10; O 1.25 0.00 -2.00; Nb -1.52 -1.78 1.38; Nb 1.05 1.85 -1.72; O -2.89 -0.74 0.53; O 0.29 -2.38 2.38; O -0.49 2.03 -2.71; O 0.16 -2.32 -2.61; Nb -0.96 -3.18 -1.51; O -2.52 -1.95 -1.94; O 2.92 -1.97 1.26; Nb 2.00 -1.48 -2.92; O 3.01 2.20 -1.06; Nb -1.18 1.06 3.54; O 3.46 -1.11 -1.45"}}, "barrier_to_diffusion_eV": {"r²SCAN+rVV10": 1.38, "rev-vdW-DF2": 1.46, "PBE0-D3(BJ)": 1.35, "r²SCAN": 1.38}, "the_step_across_that_top_in_r²SCAN+rVV10": {"gas's_move_Å": 4.4, "film's_largest_move_Å": 0.1, "smallest_ring_found_that_the_gas_passes_through": "Nb₇O₇", "top_above_the_minima_on_its_two_sides,_at_the_relaxations'_settings_eV": [1.38, 1.12]}}, "cell 2": {"search": "The potential tried 73 windows and relaxed 28 hops among 26 sites, in 16,797 force calls. The path repeats after 10.9 Å. DFT was run at 2 of its 4 tops, and at 1 of rival paths.", "highest_top": {"energy_above_the_free_gas_eV": {"r²SCAN+rVV10": 1.02, "rev-vdW-DF2": 1.22, "PBE0-D3(BJ)": 1.21, "r²SCAN": 1.16}, "r²SCAN+rVV10": {"it_is": "the highest of a few structures that were relaxed across the path, as no saddle converged near the proposed one", "zero-point_energy_above_the_free_gas's_eV": 0.04, "gas's_wavenumbers_per_cm": [300, 320], "nearest_contacts_Å": "Ne···O 2.32, Ne···O 2.33, Ne···O 2.42, Ne···O 2.43, Ne···O 2.50, Ne···Nb 2.53", "gas's_Bader_charge": -0.05, "from_its_centre_to_the_untouched_film's_nearest_atom_Å": 2.02, "film's_largest_move_Å": "O 0.31", "film's_strain_energy_eV": 0.28, "film's_bonds_changed": "none", "film's_atoms_within_4_Å_of_that_centre": "O -2.11 0.89 0.40; O 1.89 0.42 -1.30; O 0.69 2.23 0.63; O 1.14 -1.84 1.10; O -1.50 -1.82 0.81; Nb -0.06 -2.52 -0.22; O 0.44 -1.74 -1.83; Nb -1.15 2.61 0.63; Nb 2.46 1.84 -0.07; Nb -3.04 -0.71 0.46; O -1.25 2.61 -1.36; Nb 1.30 -0.23 -2.93; O 2.58 0.58 1.87; O -0.42 0.64 -3.24; O -2.83 -1.42 -1.46; O -1.12 2.27 2.59; Nb 2.91 -1.57 1.75; O 3.64 -1.32 -0.01"}}, "barrier_to_diffusion_eV": {"r²SCAN+rVV10": 1.12, "rev-vdW-DF2": 1.2, "PBE0-D3(BJ)": 1.16, "r²SCAN": 1.13}, "the_step_across_that_top_in_r²SCAN+rVV10": {"gas's_move_Å": 3.7, "film's_largest_move_Å": 0.4, "smallest_ring_found_that_the_gas_passes_through": "Nb₅O₅", "top_above_the_minima_on_its_two_sides,_at_the_relaxations'_settings_eV": [1.02, 0.13]}}, "cell 3": {"search": "The potential tried 72 windows and relaxed 15 hops among 20 sites, in 10,071 force calls. The path repeats after 11.9 Å. DFT was run at 1 of its 5 tops, and at 1 of rival paths.", "highest_top": {"energy_above_the_free_gas_eV": {"r²SCAN+rVV10": 0.63, "rev-vdW-DF2": 0.82, "PBE0-D3(BJ)": 0.83, "r²SCAN": 0.77}, "r²SCAN+rVV10": {"it_is": "a converged saddle", "zero-point_energy_above_the_free_gas's_eV": 0.04, "gas's_wavenumbers_per_cm": [260, 320], "nearest_contacts_Å": "Ne···O 2.33, Ne···O 2.35, Ne···O 2.41, Ne···O 2.54, Ne···O 2.56, Ne···Nb 2.75", "gas's_Bader_charge": -0.04, "from_its_centre_to_the_untouched_film's_nearest_atom_Å": 2.13, "film's_largest_move_Å": "O 0.24", "film's_strain_energy_eV": 0.15, "film's_bonds_changed": "none", "film's_atoms_within_4_Å_of_that_centre": "O -0.24 -1.37 -1.88; O 1.47 1.73 0.62; O -1.98 -1.29 0.49; O -1.06 0.88 2.13; O 2.19 -0.07 -1.33; Nb 0.80 1.32 2.27; O -0.38 1.59 -2.29; O 1.33 -0.44 2.58; Nb -1.75 -2.36 -1.20; Nb -2.17 -0.73 2.26; Nb 1.40 -1.04 -2.78; Nb 2.80 1.64 -0.87; O -2.83 -0.62 -2.34; Nb -1.93 0.87 -3.12; O 3.04 -1.89 1.54; O -1.01 -3.77 -0.37; O -3.01 2.01 -1.59"}}, "barrier_to_diffusion_eV": {"r²SCAN+rVV10": 0.78, "rev-vdW-DF2": 0.86, "PBE0-D3(BJ)": 0.85, "r²SCAN": 0.78}, "the_step_across_that_top_in_r²SCAN+rVV10": {"gas's_move_Å": 7.4, "film's_largest_move_Å": 0.1, "smallest_ring_found_that_the_gas_passes_through": "Nb₅O₅", "top_above_the_minima_on_its_two_sides,_at_the_relaxations'_settings_eV": [0.75, 0.67]}}, "cell 4": {"search": "The potential tried 72 windows and relaxed 19 hops among 20 sites, in 10,757 force calls. The path repeats after 11.9 Å. DFT was run at 2 of its 6 tops, and at 1 of rival paths.", "highest_top": {"energy_above_the_free_gas_eV": {"r²SCAN+rVV10": 0.8, "rev-vdW-DF2": 0.95, "PBE0-D3(BJ)": 1.06, "r²SCAN": 0.95}, "r²SCAN+rVV10": {"it_is": "the highest of a few structures that were relaxed across the path, as no saddle converged near the proposed one", "zero-point_energy_above_the_free_gas's_eV": 0.03, "gas's_wavenumbers_per_cm": [120, 290], "nearest_contacts_Å": "Ne···O 2.35, Ne···O 2.42, Ne···O 2.64, Ne···O 2.76, Ne···Nb 2.86, Ne···O 2.89", "gas's_Bader_charge": -0.04, "from_its_centre_to_the_untouched_film's_nearest_atom_Å": 1.17, "film's_largest_move_Å": "O 1.40", "film's_strain_energy_eV": 0.57, "part_of_that_which_stays_once_the_film_is_relaxed_without_the_gas_eV": 0.2, "film's_bonds_changed": {"made": {"Nb–O": 1}}, "film's_atoms_within_4_Å_of_that_centre": "O -1.66 1.55 -0.59; O 2.10 -1.17 0.29; O -0.87 -2.18 1.22; O 2.20 1.38 0.93; Nb 2.00 -0.15 2.04; O -0.72 0.20 -2.79; O -2.25 -1.48 -1.26; O 0.40 0.37 2.94; Nb 1.01 -2.85 0.80; Nb -2.45 0.36 -1.92; O 1.47 -1.67 -2.41; O -0.26 -3.20 -0.90; Nb -1.00 3.18 0.00; O -1.05 2.76 1.95; Nb -2.25 -2.74 0.11; O 1.60 -2.05 2.44; O 3.29 0.22 -1.41; Nb 3.07 -1.70 -1.52; O 2.27 2.90 -1.41; Nb 3.47 1.84 -0.51"}}, "barrier_to_diffusion_eV": {"r²SCAN+rVV10": 0.96, "rev-vdW-DF2": 1.05, "PBE0-D3(BJ)": 1.13, "r²SCAN": 1.01}, "the_step_across_that_top_in_r²SCAN+rVV10": {"gas's_move_Å": 4.3, "film's_largest_move_Å": 0.3, "smallest_ring_found_that_the_gas_passes_through": "Nb₇O₇", "top_above_the_minima_on_its_two_sides,_at_the_relaxations'_settings_eV": [0.26, 0.58]}}, "cell 5": {"search": "The potential tried 71 windows and relaxed 11 hops among 18 sites, in 9,334 force calls. The path repeats after 11.8 Å. DFT was run at 1 of its 3 tops, and at 0 of rival paths.", "highest_top": {"energy_above_the_free_gas_eV": {"r²SCAN+rVV10": 0.18, "rev-vdW-DF2": 0.32, "PBE0-D3(BJ)": 0.31, "r²SCAN": 0.3}, "r²SCAN+rVV10": {"it_is": "a converged saddle", "zero-point_energy_above_the_free_gas's_eV": 0.02, "gas's_wavenumbers_per_cm": [160, 220], "nearest_contacts_Å": "Ne···O 2.56, Ne···O 2.57, Ne···O 2.62, Ne···O 2.71, Ne···O 2.76, Ne···O 2.85", "gas's_Bader_charge": -0.03, "from_its_centre_to_the_untouched_film's_nearest_atom_Å": 2.04, "film's_largest_move_Å": "O 0.64", "film's_strain_energy_eV": 0.14, "film's_bonds_changed": {"made": {"Nb–O": 1}}, "film's_atoms_within_4_Å_of_that_centre": "O 2.15 0.03 1.40; O -1.55 1.06 -1.75; O -2.11 1.23 0.93; O 1.63 -2.11 -0.48; O -0.35 -1.26 -2.43; O 0.01 1.17 2.60; Nb 2.20 -1.86 1.28; Nb 1.44 -1.56 -2.38; O -1.75 -1.27 2.42; Nb -1.86 0.42 2.66; O 2.78 -0.18 -1.86; Nb -2.31 -0.60 -2.48; Nb -2.90 1.78 -0.65; Nb 1.71 0.77 3.15; O 1.08 -2.74 2.44; O -2.42 -2.45 -1.76"}}, "barrier_to_diffusion_eV": {"r²SCAN+rVV10": 0.33, "rev-vdW-DF2": 0.41, "PBE0-D3(BJ)": 0.39, "r²SCAN": 0.35}, "the_step_across_that_top_in_r²SCAN+rVV10": {"gas's_move_Å": 6.7, "film's_largest_move_Å": 0.1, "smallest_ring_found_that_the_gas_passes_through": "Nb₆O₆", "top_above_the_minima_on_its_two_sides,_at_the_relaxations'_settings_eV": [0.3, 0.33]}}}, "run_times": ["r²SCAN+rVV10 relaxation and vibrations of the free gas, in VASP (1 atoms): 50 s on 16 vCPUs (AMD EPYC).", "single points in r²SCAN+rVV10, then rev-vdW-DF2, then r²SCAN, then PBE0-D3(BJ), in VASP, 16 runs (1 to 106 atoms): 209 to 6,304 s each on 16 vCPUs (AMD EPYC, Intel Xeon).", "r²SCAN+rVV10 relaxation of the film alone, in VASP, 8 runs (105 atoms): 722 to 3,425 s each on 16 vCPUs (AMD EPYC, Intel Xeon).", "the search for sites and paths with the learned potential PET-MAD-S 1.6, 5 runs (106 atoms): 1,006 to 1,964 s each on 16 vCPUs (AMD EPYC, Intel Xeon).", "r²SCAN+rVV10 relaxation of the gas at a site, in VASP, 17 runs (106 atoms): 322 to 1,090 s each on 16 vCPUs (AMD EPYC, Intel Xeon).", "r²SCAN+rVV10 search for the saddle at a top, in VASP, 12 runs (106 atoms): 609 to 2,482 s each on 16 vCPUs (AMD EPYC).", "r²SCAN+rVV10 relaxations from both sides of the highest top, in VASP, 5 runs (106 atoms): 2,044 to 4,347 s each on 16 vCPUs (AMD EPYC).", "single points in r²SCAN+rVV10, in VASP, 10 runs (105 atoms): 532 to 1,167 s each on 16 vCPUs (AMD EPYC, Intel Xeon).", "r²SCAN+rVV10 vibrations of the gas in the held film, in VASP, 10 runs (106 atoms): 846 to 1,157 s each on 16 vCPUs (AMD EPYC, Intel Xeon)."]}